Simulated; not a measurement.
{"formula": "Mg3AsN", "space_group": "P4/mbm", "property": "relaxed structure and formation energy", "method": {"name": "r²SCAN", "program": "dft", "known_error": "On compounds other than oxides and halides in our tests, it missed measured formation enthalpies by 0.06 eV per atom and volumes by 1.6% on average. Its competing phases and elements may have used any of our builds. Put on one zero, their energies agreed within 0.13 meV per atom in nine of ten, but about one magnetic run in fifty ended in another state."}, "notes": ["The hull is built from a list of measured and predicted phases of these elements, in the same method. Most of those were relaxed by a learned potential and then loosely by DFT, which in a few left the potential's cell as it was.", "A label such as Mg1 counts that element's sites, in the structure's order.", "The formation energy is relative to hcp Mg, black As (not its usual form) and N₂ molecules.", "The gap in r²SCAN is typically 20 to 30% too narrow, by our tests."], "structure": {"cell": {"a": 5.942, "c": 4.213}, "sites": [["Mg", "2a", 0, 0, 0], ["Mg", "4h", 0.2289, 0.7289, 0.5], ["As", "2d", 0, 0.5, 0], ["N", "2b", 0, 0, 0.5]], "relaxed_in": "r²SCAN", "before_relaxation": {"source": "a calculated one from the Open Quantum Materials Database", "space_group": "P4/mbm", "cell": {"a": 5.964, "c": 4.232}, "sites": [["Mg", "2a", 0, 0, 0], ["Mg", "4h", 0.2292, 0.7292, 0.5], ["As", "2d", 0, 0.5, 0], ["N", "2b", 0, 0, 0.5]]}}, "values": {"formation_energy_eV_per_atom": -0.893, "energy_above_hull_meV_per_atom": 0, "cohesive_energy_eV_per_atom": 3.45, "band_gap_eV": 2.02, "gap_is_direct": true, "least_direct_gap_eV": 2.02, "density_g_per_cm3": 3.61, "volume_Å3_per_atom": 14.87, "magnetic_order": "none", "dimensions_of_bonding": 3, "is_polar": false, "nearest_neighbours_Å": {"Mg–N": 2.11, "Mg–As": 2.85}, "neighbours": {"Mg1": "2 N at 2.11 Å (180° apart), 4 As at 2.97 Å and 8 Mg at 2.98 Å [MgN₂As₄ octahedron]", "Mg2": "2 N at 2.11 Å (170° apart), 4 As (2 at 2.85 and 2 at 3.10 Å) and 8 Mg at 2.98 Å [MgN₂As₄ octahedron, uneven bonds, angles 86 to 95°]", "As": "12 Mg (4 at 2.85, 4 at 2.97 and 4 at 3.10 Å)", "N": "6 Mg at 2.11 Å"}, "lowest_mixture_of_other_formulas": [{"formula": "Mg3As2", "space_group": "Ia-3", "share_of_atoms": 0.5, "formation_energy_eV_per_atom": -0.794, "structure_is_from": "the Materials Project"}, {"formula": "Mg3N2", "space_group": "Ia-3", "share_of_atoms": 0.5, "formation_energy_eV_per_atom": -0.922, "structure_is_from": "the Materials Project"}], "energy_above_that_mixture_meV_per_atom": -35}, "notes_on_the_results": {"notes": ["DFT reaches this structure both by itself and after a learned potential has taken the relaxation's first steps. No distortion of lower symmetry was looked for, except any that an order of spins or orbitals brings, so the crystal may be unstable against one.", "Through its 4 As and 2 N, each Mg shares faces with 8 Mg, edges with 4 Mg, and corners with 22 Mg (Mg–N/As–Mg 118 to 180°).", "Another structure of this formula, one built by analogy with a form of Ca₃AsN, in space group Pnma, is level with the crystal, and has nearly the same volume.", "No moments survive from a start with parallel spins.", "The band gap is direct, at Γ."]}, "run_times": {"relaxation_and_ground_state": ["The learned potential PET-MAD, first guess at the structure, which DFT may not use (10 atoms): 10 s on 4 vCPUs (AMD EPYC).", "r²SCAN single point, 3 runs (10 atoms): from 9 s (72 k-points, spin-polarised) to 10 s (250 k-points) on 4 vCPUs (AMD EPYC), summing to 28 s.", "r²SCAN relaxation, 2 runs (10 atoms): 8 s (48 k-points, 4 steps) and 12 s (72 k-points, 7 steps) on 4 vCPUs (AMD EPYC).", "r²SCAN single point with band energies, 2 runs (10 atoms, 72 k-points): 5 s (bands at 3 k-points) and 8 s (bands at 66 k-points) on 4 vCPUs (AMD EPYC).", "Together these used 4.7 vCPU-minutes."]}}